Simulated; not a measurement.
{"formula": "CrF5", "space_group": "Pbcm", "property": "lattice thermal conductivity", "of": {"temperature_K": 600}, "method": {"name": "the phonons' Boltzmann equation with three-phonon, four-phonon and isotope scattering but none by spins, and wave-like tunnelling between branches, on forces from r²SCAN+U+rVV10", "program": "The DFT code, phono3py 4.13 and FourPhonon 1.3, with our own scripts for the force constants", "known_error": "In our tests near 300 K, some in PBEsol, crystals that were too anharmonic for this method or had imaginary modes came out at 0.3 to 4 times the measured value."}, "notes": ["The forces are those of the antiferromagnetic state that was calculated, at 0 K. Heat that the spins carry is left out, and so is their scattering of phonons. That scattering would lower the lattice's part, above all where the spins are disordered. In our test at 300 K, MnF₂, MnO and MnTe, and NiO and Fe₂O₃ with a U, came out at 0.7 to 1.4 times their measured conductivities, but Cr₂O₃ at 3.4 times.", "An element's sites are numbered in the order in which the structure lists them.", "Wavevectors q are in the reciprocal axes of the conventional cell.", "The remaining notes are on the crystal's structure and ground state.", "In our tests on five chlorides and bromides, the gap in r²SCAN with a U was up to 1.5 eV too narrow. We have tested no fluoride, whose gap may be several eV too narrow.", "r²SCAN+U+rVV10 can choose the wrong magnetic order, or give one to a crystal that really has none."], "caution": "Some of these results are doubtful; see the notes after them.", "values": {"conductivity_W_per_m_K": null}, "structure": {"cell": {"a": 7.477, "b": 7.506, "c": 5.501}, "sites": [["Cr", "4d", 0.2409, 0.0885, 0.25], ["F", "4c", 0.1511, 0.25, 0], ["F", "4d", 0.0245, 0.0216, 0.25], ["F", "4d", 0.4194, 0.2278, 0.25], ["F", "8e", 0.3141, 0.5507, 0.5254]], "relaxed_in": "r²SCAN+U+rVV10 (U = 1 eV on Cr)", "starting_structure": "a calculated one from the Materials Project"}, "ground_state": {"method": "r²SCAN+U+rVV10", "program": "dft", "energy_above_hull_meV_per_atom": 0, "magnetic_order": "antiferromagnetic"}, "notes_on_the_results": {"notes": ["The conductivity isn't settled, since at 600 K the calculated widths of its phonons are on average 31.0% of their frequencies, counting none as over 100%, and we trust this perturbation theory only up to 8%. Without four-phonon scattering, whose calculated rates are unsure once they are so high, the mean width would be 11.0%. The fitted force constants give no imaginary phonon.", "Much of the heat would pass by tunnelling between modes, which this method overestimates in a crystal of weakly bound layers, chains or molecules. The solution itself came to 0.88 W/(m K), as a mean over directions. That and the figures below may be far off, and count as no values. In our tests, crystals that were too anharmonic mostly came out at 0.4 to 0.9 times their measured conductivities, but CuI at 4 times. The force constants were fitted to the forces in 58 randomly displaced supercells, with Born charges found by perturbation theory with PBEsol+U, on the crystal as relaxed in that, with a U of 2.8 eV on Cr.", "By direction, the solution came to 0.93 W/(m K) along a, 0.80 along b and 0.90 along c. The lowest isn't settled, since much of it is tunnelling between modes, which this method overestimates across weakly bound layers or chains. The middle principal value, 0.90, may be too high, since 79% of it is tunnelling between modes, which this method overestimates across weakly bound chains or molecules.", "The heat capacity is 2.98 MJ/(m³ K). In displacements as large as classical thermal motion's, the cubic forces are 24% of the harmonic ones. The strongest bonds set that figure, which says little of a loosely held atom. Over all the modes, most of which carry little heat, the phonons' widths are on average 31.0% of their frequencies, and would be 11.0% without four-phonon scattering. Four-phonon collisions make 52% of the scattering of those that carry the heat.", "Half of the heat is carried by phonons below 158 cm⁻¹, and nine tenths below 700, in a spectrum that reaches 854 and whose widest gap runs from 519 to 683. Half is carried by free paths of over 0.21 nm, in modes that hold 6.6% of the heat capacity. Half is carried by phonons that are faster than 1.4 km/s, and half by those that live longer than 0.19 ps. These medians follow whichever modes still carry the heat, so more scattering can raise them.", "By frequency, in steps of 100 cm⁻¹ from zero, the shares of the heat are 41, 16, 15, 11, 5, 1, 0, 5 and 5%. By branch, counted from the lowest at each wavevector, the first 6 carry 8, 17, 6, 2, 2 and 1%, and the other 66 together 64%.", "These are the 8 modes with the largest shares of the heat on this mesh of 315 wavevectors, each with its number of equivalent wavevectors, its frequency, speed and lifetime, and their joint share: branch 2 at q = (0, 1/5, 0), ×2, 20 cm⁻¹, 2.0 km/s, 2.2 ps, 2.0%; branch 2 at q = (1/7, 1/5, 0), ×4, 22 cm⁻¹, 1.8 km/s, 1.6 ps, 1.7%; branch 2 at q = (1/7, 0, 1/9), ×4, 17 cm⁻¹, 1.8 km/s, 1.9 ps, 1.6%; branch 2 at q = (1/7, 0, 0), ×2, 12 cm⁻¹, 1.9 km/s, 3.3 ps, 1.6%; branch 3 at q = (0, 1/5, 0), ×2, 22 cm⁻¹, 2.3 km/s, 1.3 ps, 1.5%; branch 2 at q = (1/7, 1/5, 1/9), ×8, 23 cm⁻¹, 1.6 km/s, 0.93 ps, 1.4%; branch 2 at q = (0, 0, 1/9), ×2, 14 cm⁻¹, 2.0 km/s, 2.2 ps, 1.3%; branch 3 at q = (0, 0, 1/9), ×2, 26 cm⁻¹, 3.6 km/s, 0.66 ps, 1.3%. The modes nearest Γ also stand for the longer waves that the mesh misses, so their shares, and those of the lowest frequencies, depend on the mesh. The four-phonon rates are sampled at random, so the lifetime and share of a mode that is scattered mostly that way can be far off.", "It would be 33% higher without four-phonon scattering, the same with one isotope of each element, and the same by relaxation times. Tunnelling between modes gives 89% of it, or 0.78 W/(m K), which is left out of the shares of the heat above. In grains of 100 nm, whose walls scatter every phonon, it is 0.88 W/(m K), or 100% as much. Of the heat in those grains, tunnelling aside, half is carried below 163 cm⁻¹ and nine tenths below 714, and the lowest three branches carry 30%. Tunnelling isn't calculated again for the mean values without four-phonon scattering, with one isotope of each element and in grains, but is held at 0.78 W/(m K).", "By the fitted force constants, the lowest optical mode at Γ is 33 cm⁻¹, with 82% of its kinetic energy on F (46% on F4 and 26% on F2) and 18% on Cr; and the lowest mode of the waves that double the cell, at q = (0, 1/2, 0), is 26 cm⁻¹, moving the atoms mostly along a, with 76% of its kinetic energy on F (43% on F4 and 22% on F2) and 24% on Cr. Under 40 cm⁻¹ the fit can be off by tens of cm⁻¹, and can hide a weak instability.", "At 600 K its phonons are strongly damped. Heat then also shifts their frequencies, which is left out, and can change the value by a third or more.", "A separate calculation of its harmonic spectrum, by frozen waves, found no imaginary mode at its own wavevectors."]}, "run_times": {"this_property": ["Drawing of randomly displaced supercells: 2 s on 4 vCPUs (AMD EPYC).", "r²SCAN+U+rVV10 single point, 62 runs (spin-polarised): from 36 s (72 atoms, 6 k-points) to 9.9 min (120 atoms, 2×2×2 k-mesh) on 16 vCPUs (AMD EPYC), summing to 2.4 h.", "PBEsol+U single point, 4 runs (24 atoms, spin-polarised): from 16 s (16 k-points, light settings) to 25 s (36 k-points) on 4 vCPUs (AMD EPYC), summing to 83 s.", "PBEsol+U search for the lowest filling of the orbitals, 2 runs (24 atoms, spin-polarised, light settings): 13 s (8 k-points) and 95 s (12 k-points) on 4 vCPUs (AMD EPYC).", "PBEsol+U relaxation, 3 runs (24 atoms, spin-polarised): from 19 s (54 k-points, 2 steps) to 78 s (72 k-points, 17 steps) on 16 vCPUs (AMD EPYC), summing to 2.0 min.", "PBEsol+U single point with band energies, 2 runs (24 atoms, 90 k-points, spin-polarised): 22 s (bands at 8 k-points) and 34 s (bands at 37 k-points) on 16 vCPUs (AMD EPYC).", "PBEsol+U DFPT permittivity and Born charges with their ground state (24 atoms, 54 k-points, 96-point k-mesh for the field's response in a reduced basis, spin-polarised): 5.9 min on 16 vCPUs (AMD EPYC).", "phono3py and FourPhonon, phonon Boltzmann transport with three-phonon scattering and randomly sampled four-phonon processes, after a fit of force constants to given forces (24 atoms, 315 three-phonon q-points): 4.2 min on 16 vCPUs (AMD EPYC).", "Together these used 42 vCPU-hours."]}}